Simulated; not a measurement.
{"title": "Sc dissolved in NiAl", "series": ["Guests in NiAl, on the Al site", "Guests in NiAl, on the Ni site", "Sc in intermetallic compounds, on a host atom's site"], "method": "Plane-wave PAW DFT in our DFT code, in a neutral periodic cell of the ideal crystal, of fixed size, at 0 K, with no zero-point energy or spin–orbit coupling. The learned potential PET-OMat-S 1.0 proposed starting structures, and gives none of the values. r²SCAN relaxed them with quicker settings: a 2×2×2 k-mesh, a smearing of 0.2 eV, coarser grids, larger cores for a host's late metals, and plane waves that fade out around 390 eV. r²SCAN's energies are single points at those structures, on a 6×6×6 mesh (interpolated from a coarser one) with that cutoff at 510 eV and a search for lower electronic and magnetic states, and are extrapolated from a smearing of 0.1 eV to none. PBEsol, RPBE and optB86b-vdW gave single points on the coarse mesh, with spin only where r²SCAN has moments and with those structures stretched to each one's own lattice, and take r²SCAN's correction for the mesh.", "definitions": "A solution energy is that of putting one guest atom in the crystal, and is positive where that costs energy. The guest comes from hexagonal close-packed Sc. A removed host atom goes to a reservoir at either of two limits. Each is where the host meets that pure element (face-centred cubic Ni; face-centred cubic Al) or, if that comes first, where the other element's vacancies cost nothing. Each method has its own limits, which are named as in r²SCAN. These are outer bounds, which ignore antisites, the host's other compounds and any that the guest would form. A relaxation volume is by how much the defect would swell a free crystal, from the cell's pressure. The strain energy is roughly what that swelling would take off the solution energy, and hasn't been taken off. A route's highest saddle includes the making of any vacancy, and so is its activation energy in equilibrium, along its easiest direction. Routes and sites that aren't listed aren't compared, and may be lower.", "known_errors": "These solution energies haven't been checked against measurements. In compounds, activation energies were on average 51% off the measured ones, and 9 of 10 were too high. That misses our mark for the values. In tests, a final mesh 1.6 times as dense moved 9 solution energies by 0.03 eV on average (0.9% of their size, and 0.06 eV at most). Cells of twice the size moved 15 solution energies by 0.05 eV on average (1.4% of their size, and 0.19 eV at most). VASP in our DFT code's place moved 9 solution energies by 0.01 eV on average (0.3% of their size, and 0.03 eV at most).", "doubts": ["Some of these results are doubtful; see the notes after them."], "host": {"name": "NiAl", "structure": "CsCl type", "space_group": "Pm-3m (221)", "r²SCAN lattice constants, Å": [2.864, 2.864, 2.864], "r²SCAN bulk modulus, GPa": 176, "supercell": "108 sites, at least 12.15 Å from their images", "formation energy, eV per atom": {"r²SCAN": -0.67, "PBEsol": -0.67, "RPBE": -0.64, "optB86b-vdW": -0.66}, "r²SCAN mean Bader charges, e": {"Ni": -1.94, "Al": 1.94}, "r²SCAN chemical potentials, in eV from the pure elements'": {"Ni-rich": {"Ni": 0.0, "Al": -1.35}, "Al-rich (where Ni vacancies cost nothing)": {"Ni": -1.06, "Al": -0.29}}}, "sites": {"on the Ni site": {"solution energy, eV": {"against pure Ni": {"r²SCAN": 2.23, "PBEsol": 2.14, "RPBE": 1.99, "optB86b-vdW": 2.03}, "Ni-rich": {"r²SCAN": 2.23, "PBEsol": 2.14, "RPBE": 1.99, "optB86b-vdW": 2.03}, "Al-rich (where Ni vacancies cost nothing)": {"r²SCAN": 1.18, "PBEsol": 1.02, "RPBE": 0.95, "optB86b-vdW": 0.96}}, "agreement": "r²SCAN, PBEsol, RPBE and optB86b-vdW put its value against pure Ni from 1.99 to 2.23 eV, a spread of 11% of r²SCAN's value.", "in r²SCAN": {"guest's nearest atoms' distances, Å": {"Al": [2.66, 2.66, 2.66, 2.66, 2.66, 2.66, 2.66, 2.66], "Ni": [2.81, 2.81, 2.81, 2.81, 2.81, 2.81]}, "guest's Bader charge, e": 1.27, "guest's Bader volume, Å³": 10.0, "guest's moment, μB": 0.0, "relaxation volume, Å³": 14.2, "those distances in the perfect crystal, Å": {"Al": [2.48, 2.48, 2.48, 2.48, 2.48, 2.48, 2.48, 2.48], "Ni": [2.86, 2.86, 2.86, 2.86, 2.86, 2.86]}, "guest's distance from the site, Å": 0.0, "largest move of a host atom, Å": 0.18, "strain energy of the fixed cell, eV": 0.09, "atoms around the guest (x y z from it, Å)": "Al -1.54 -1.54 1.53; Al -1.54 -1.54 -1.54; Al 1.54 -1.54 1.53; Al 1.54 -1.54 -1.54; Al -1.54 1.54 -1.53; Al -1.54 1.54 1.53; Al 1.54 1.54 1.53; Al 1.54 1.54 -1.53; Ni 0.00 -2.81 0.00; Ni -2.81 0.00 0.00; Ni 2.81 0.00 0.00; Ni 0.00 2.81 0.00; Ni 0.00 0.00 2.81; Ni 0.00 0.00 -2.81"}}, "on the Al site": {"solution energy, eV": {"against pure Al": {"r²SCAN": 0.64, "PBEsol": 0.53, "RPBE": 0.52, "optB86b-vdW": 0.42}, "Ni-rich": {"r²SCAN": -0.71, "PBEsol": -0.81, "RPBE": -0.76, "optB86b-vdW": -0.89}, "Al-rich (where Ni vacancies cost nothing)": {"r²SCAN": 0.35, "PBEsol": 0.3, "RPBE": 0.28, "optB86b-vdW": 0.17}}, "agreement": "r²SCAN, PBEsol, RPBE and optB86b-vdW put its value against pure Al from 0.42 to 0.64 eV, a spread of 34% of r²SCAN's value.", "in r²SCAN": {"guest's nearest atoms' distances, Å": {"Ni": [2.55, 2.55, 2.55, 2.55, 2.55, 2.55, 2.55, 2.55], "Al": [2.9, 2.9, 2.9, 2.9, 2.9, 2.9]}, "guest's Bader charge, e": 1.48, "guest's Bader volume, Å³": 9.2, "guest's moment, μB": 0.0, "relaxation volume, Å³": 7.5, "those distances in the perfect crystal, Å": {"Ni": [2.48, 2.48, 2.48, 2.48, 2.48, 2.48, 2.48, 2.48], "Al": [2.86, 2.86, 2.86, 2.86, 2.86, 2.86]}, "guest's distance from the site, Å": 0.0, "largest move of a host atom, Å": 0.07, "strain energy of the fixed cell, eV": 0.02, "atoms around the guest (x y z from it, Å)": "Ni 1.47 1.47 1.47; Ni 1.47 -1.47 1.48; Ni 1.47 -1.47 -1.48; Ni -1.47 -1.47 1.47; Ni 1.47 1.47 -1.47; Ni -1.47 1.47 1.47; Ni -1.47 -1.47 -1.48; Ni -1.47 1.47 -1.47; Al 0.00 -2.90 0.00; Al 0.00 0.00 2.90; Al 0.00 2.90 0.00; Al 0.00 0.00 -2.90; Al 2.90 0.00 0.00; Al -2.90 0.00 0.00"}}}, "compared": {"Ni-rich": {"lowest of these sites": {"r²SCAN": "Al site", "PBEsol": "Al site", "RPBE": "Al site", "optB86b-vdW": "Al site"}, "each route's highest saddle over the guest on its lowest site, eV": {"by Ni vacancies": {"r²SCAN": 6.65, "PBEsol": 6.57, "RPBE": 6.05, "optB86b-vdW": 6.32}, "by Al vacancies": {"r²SCAN": 2.84, "PBEsol": 2.69, "RPBE": 2.36, "optB86b-vdW": 2.44}}, "lowest of these routes": {"r²SCAN": "by Al vacancies", "PBEsol": "by Al vacancies", "RPBE": "by Al vacancies", "optB86b-vdW": "by Al vacancies"}}, "Al-rich (where Ni vacancies cost nothing)": {"lowest of these sites": {"r²SCAN": "Al site", "PBEsol": "Al site", "RPBE": "Al site", "optB86b-vdW": "Al site"}, "each route's highest saddle over the guest on its lowest site, eV": {"by Ni vacancies": {"r²SCAN": 3.48, "PBEsol": 3.21, "RPBE": 2.93, "optB86b-vdW": 3.13}, "by Al vacancies": {"r²SCAN": 3.89, "PBEsol": 3.81, "RPBE": 3.4, "optB86b-vdW": 3.51}}, "lowest of these routes": {"r²SCAN": "by Ni vacancies", "PBEsol": "by Ni vacancies", "RPBE": "by Ni vacancies", "optB86b-vdW": "by Ni vacancies"}}}, "notes_on_the_results": {"doubts": ["The route by Ni vacancies has doubts, which its own record lists.", "The route by Al vacancies has doubts, which its own record lists."]}, "run_times": ["r²SCAN relaxation of the perfect supercell, in our DFT code (108 atoms): 32 s on 16 vCPUs (AMD EPYC).", "r²SCAN single points at the full cutoff, on the fine mesh with a search for lower electronic states, and on the coarse mesh, in our DFT code (108 atoms): 1,017 s on 16 vCPUs (AMD EPYC).", "single points in PBEsol, RPBE, optB86b-vdW, in our DFT code (108 atoms): 93 s on 8 vCPUs (AMD EPYC).", "relaxations of a reference crystal or molecule in each functional, in our DFT code, 8 runs (1 to 2 atoms): 6 to 23 s each on 8 vCPUs (AMD EPYC, Intel Xeon).", "a search for single sites' forms with the learned potential PET-OMat-S 1.0, which only proposes structures, 2 runs (108 atoms): 50 to 59 s each on 4 vCPUs (AMD EPYC).", "r²SCAN relaxations of one site, in our DFT code, 2 runs (108 atoms): 53 to 59 s each on 8 vCPUs (AMD EPYC).", "r²SCAN single points at the full cutoff, on the fine mesh with a search for lower electronic states, and on the coarse mesh, in our DFT code, 2 runs (108 atoms): 47 to 48 s each on one H100.", "single points in PBEsol, RPBE, optB86b-vdW, in our DFT code, 2 runs (108 atoms): 10 to 12 s each on one H100."]}